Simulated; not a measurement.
{"formula": "Fe3C", "space_group": "Pnma", "property": "the elastic constants, and the bulk, shear and Young's moduli", "method": {"name": "small strains, starting from the crystal as relaxed in MS2", "program": "VASP 6.6.1", "run_in": "MS2", "as_run": ["VASP strained the relaxed crystal, in MS2."], "in_general": "The cell is strained slightly along each independent direction, its atoms are relaxed, and the elastic constants are read from the stresses, in the ground state's own method and magnetic order. The moduli are Hill's means for a dense polycrystal at 0 K. They say how a perfect crystal gives at first, and nothing of when it yields or breaks. Our DFT code, VASP or ABINIT gives the forces and stresses, and our own scripts fit the constants to them. Outside our DFT code they also relax the atoms, and they correct VASP's stress for its cutoff."}, "notes": ["VASP strained the relaxed crystal, in MS2."], "structure": {"cell": {"a": 5.135, "b": 6.502, "c": 4.463}, "sites": [["Fe", "4c", 0.0348, 0.25, 0.1543], ["Fe", "8d", 0.1723, 0.0602, 0.6673], ["C", "4c", 0.3814, 0.25, 0.9355]], "relaxed_in": "MS2", "starting_structure": "a measured one from the Crystallography Open Database"}, "values": {"bulk_modulus_in_GPa": null, "shear_modulus_in_GPa": null, "Young's_modulus_in_GPa": null}, "notes_on_the_results": {"notes": ["Stiffness: no result. A strained cell's calculation didn't finish."]}, "run_times": {"this_calculation": ["The learned potential PET-OMat, finite-difference Hessian to precondition DFT's relaxation (16 atoms): 12 s on 4 vCPUs (AMD EPYC).", "VASP, MS2 relaxation in a fixed cell for the elastic constants, unfinished (16 atoms, 1,287 k-points, spin-polarised): 10 h on 32 vCPUs (AMD EPYC).", "Together these used 320 vCPU-hours."]}}